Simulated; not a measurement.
{"formula": "YCl2", "space_group": "R3m", "property": "band gap", "method": {"name": "HSE06, without phonons or spin–orbit coupling", "program": "dft", "known_error": "We have no test on such magnets, and in our tests on 44 magnetic insulators of 3d metals HSE06 missed the measured gap by 0.7 eV on average."}, "notes": ["The least direct gap is taken within one spin.", "Coordinates of k are in the reciprocal axes of the conventional cell.", "The remaining notes are on the crystal's structure and ground state.", "r²SCAN+rVV10 can choose the wrong magnetic order, or give one to a crystal that really has none."], "caution": "The crystal's structure or ground state is in some doubt; see the notes after the results.", "structure": {"cell": {"a": 3.696, "c": 19.322}, "sites": [["Y", "3a", 0, 0, 0], ["Cl", "3a", 0, 0, 0.2441], ["Cl", "3a", 0, 0, 0.4225]], "relaxed_in": "r²SCAN+rVV10", "starting_structure": "a calculated one from the Alexandria database"}, "values": {"band_gap_eV": 0.74, "gap_type": "between opposite spins", "valence_top_at": "zone-boundary point k = (0, 0, 1.5)", "conduction_bottom_at": "zone-boundary point k = (0, 0.5, 1)", "least_direct_gap_eV": 1.78, "least_direct_gap_at": "zone-boundary point k = (0, 0, 1.5)", "sizes_of_the_largest_moments_within_atomic_spheres_μB": {"Y": 0.32}}, "ground_state": {"method": "r²SCAN+rVV10", "program": "dft", "energy_above_hull_meV_per_atom": 33, "band_gap_eV": 0.36, "magnetic_order": "ferromagnetic", "kind_of_order_is_decided_in_this_method": false}, "notes_on_the_results": {"notes": ["The valence top is in the majority spin, and the conduction bottom in the other.", "The remaining notes are on the crystal's structure and ground state.", "The magnetic order is undecided, since the lowest states are too close to rank with confidence.", "The gap depends on the order: in r²SCAN+rVV10 and on the same k-points, another state, with opposed spins and no net moment, has a gap that is 0.31 eV wider."]}, "run_times": {"this_property": ["HSE06 single point with band energies (3 atoms, 108 k-points, bands at 2 k-points, spin-polarised): 12 s on 16 vCPUs (Intel Xeon)."]}}